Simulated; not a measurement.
{"formula": "ZrTaFe", "space_group": "Imma", "property": "magnetic moments under pressure", "method": {"name": "r²SCAN, from cells of slightly less and more volume with the shape and atoms relaxed, at 0 K", "program": "dft", "known_error": "In our tests of r²SCAN on three strongly magnetic metals, the net moment's fall with pressure was within 12% of the measured one in two of them, but three times too small in YFe₂, and in 29 crystals whose d ln m/d ln V was 1 or more, another meta-GGA found no magnetic order in half, and typically differed by a factor of two in the rest."}, "notes": ["The values leave out spin–orbit coupling.", "The remaining notes are on the crystal's structure and ground state.", "r²SCAN puts the magnetic metals Cr, Fe and Co too low in energy beside many of their compounds, so one that has been made can seem unstable, most of all where that element is among its competing phases.", "r²SCAN can give a metal moments that are too large, or that the real one lacks, and can choose the wrong order."], "values": {"log_moment_slope_with_log_volume": 2.19, "hydrostatic_bulk_modulus_GPa": 146}, "structure": {"cell": {"a": 5.249, "b": 5.444, "c": 7.309}, "sites": [["Zr", "4e", 0, 0.25, 0.6203], ["Ta", "4a", 0, 0, 0], ["Fe", "4c", 0.25, 0.25, 0.25]], "relaxed_in": "r²SCAN", "starting_structure": "a calculated one from the Open Quantum Materials Database"}, "ground_state": {"method": "r²SCAN", "program": "dft", "energy_above_hull_meV_per_atom": 44, "magnetic_order": "antiferromagnetic"}, "notes_on_the_results": {"notes": ["With 2% less and more volume (steps of 0.02 in ln V), and the shape and atoms relaxed, in the same magnetic order, the pressure changes by +3.05 and −2.81 GPa, which is a bulk modulus of 146 GPa. Each 1% of volume changes a by 0.31%, b by 0.23% and c by 0.46%.", "The integral of the spin density's size, which is 0.97 μB per atom, changes by −4.43% when squeezed and by +4.33% when stretched, so d ln m/d ln V is 2.19."]}, "run_times": {"this_property": ["r²SCAN relaxation in a fixed cell, 8 runs (12 atoms, 420 k-points, spin-polarised): from 29 s to 46 s (both of those: 2 steps) on 16 vCPUs (AMD EPYC), summing to 4.9 min."]}}